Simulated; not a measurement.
{"formula": "Y4PdPS2", "space_group": "P2/m", "property": "electric field gradients and quadrupole couplings", "method": {"name": "r²SCAN", "program": "dft", "known_error": "In our tests on 74 crystals, 83 quadrupole couplings of various elements lay typically 10% from the measured ones, and within 25% four times in five, though small ones can be far off."}, "notes": ["The gradients are for atoms at rest. Vzz is the tensor's principal value of largest size. A coupling is the size of eQVzz/h, for the isotope's tabulated quadrupole moment Q (Stone, IAEA, INDC(NDS)-0833, 2021). A site's number counts its element's sites in the structure's order."], "caution": "Some of these results are doubtful; see the notes after them.", "structure": {"cell": {"a": 6.884, "b": 3.95, "c": 6.951, "beta": 108.61}, "sites": [["Y", "2m", 0.255, 0, 0.754], ["Y", "2n", 0.2549, 0.5, 0.2524], ["Pd", "1a", 0, 0, 0], ["P", "1e", 0.5, 0.5, 0], ["S", "1f", 0, 0.5, 0.5], ["S", "1g", 0.5, 0, 0.5]], "relaxed_in": "r²SCAN", "starting_structure": "a calculated one from the Alexandria database"}, "values": {"sites": {"Y1": {"Vzz_1e21_V_per_m2": 0.75, "asymmetry": 0.45}, "Y2": {"Vzz_1e21_V_per_m2": -1.16, "asymmetry": 0.43}, "Pd": {"Vzz_1e21_V_per_m2": null}, "P": {"Vzz_1e21_V_per_m2": 0.73, "asymmetry": 0.5}, "S1": {"Vzz_1e21_V_per_m2": -1.35, "asymmetry": 0.5, "Vzz_axis": "along c", "isotope": "33S", "quadrupole_coupling_size_MHz": 2.26, "highest_NQR_line_MHz": 1.18}, "S2": {"Vzz_1e21_V_per_m2": -0.96, "asymmetry": 0.24, "Vzz_axis": "at 49° to its shortest bond (to Y)", "isotope": "33S", "quadrupole_coupling_size_MHz": 1.62, "highest_NQR_line_MHz": 0.817}}}, "ground_state": {"method": "r²SCAN", "program": "dft", "energy_above_hull_meV_per_atom": 95, "magnetic_order": "none"}, "notes_on_the_results": {"notes": ["In 10²¹ V/m², Vzz comes out as +4.55 (asymmetry 0.89) at Pd. That isn't given as a value, since it's what is left of large parts that cancel, on which our codes have disagreed.", "By Löwdin's projections, S1's p orbital along the axis of Vzz holds 1.60 electrons, and the two across it 1.59 each on average; S2's p orbital along the axis of Vzz holds 1.58 electrons, and the two across it 1.58 each on average. These counts move charge from anions to cations, so they compare only between sites with like neighbours, and to about 0.03 electron. In our tests an imbalance of under 0.2 electron followed the gradient poorly.", "At Y1, Y2 and P, a coarser mesh of k-points may change the gradient by up to a quarter, or by 0.04 × 10²¹ V/m² where it is small.", "Where the asymmetry is near 1, Vzz's sign and axis say little."]}, "run_times": {"this_property": ["r²SCAN single point with electric field gradients, 2 runs (8 atoms): 17 s (1,008 k-points) and 41 s (2,200 k-points) on 16 vCPUs (Intel Xeon).", "r²SCAN single point (8 atoms, 490 k-points): 17 s on 16 vCPUs (Intel Xeon).", "Together these used 20 vCPU-minutes."]}}